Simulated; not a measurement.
{"material": "amorphous SiO₂/largely crystalline HfO₂ with an oxide layer of 75% Al and 25% Lu", "family": "dipole layers between amorphous silica and largely crystalline hafnia", "design": {"dopant": "Al", "codopant": "Lu", "share": 25}, "added_cations_1e14_per_cm2": {"Al": 5.44, "Lu": 1.81}, "method": "Learned potentials made this structure. NEP89 quenched the two films, and PET-MAD relaxed them, and then, with every mass set to 25 u, melted the middle of the stack at 5000 K, held it at 3200 K for 4.5 ps, cooled it to 1400 K in 9 ps and then to 100 K, and relaxed it. r²SCAN at 500 eV (PAW, Γ point, dipole correction) then relaxed it for up to 12 steps, towards 0.12 eV/Å. Atoms tagged 0 stayed where the potentials put them, and those tagged 2 moved as one body. The undoped stacks' and crystalline oxides' values were calculated beforehand in the DFT code, with the same PAW files. A threshold shift is the vacuum step of a blank, which is the same stack with a layer of HfO₂, less this stack's.", "check_against_measurements": "This method missed its check: for six elements, differences between mean shifts were 0.32 V off, where 0.25 was allowed and predicting no change gives 0.44. That supports a large change's direction, and not its size. The other quantities are unchecked. Measured with Al alone, in other stacks: +40 mV for each 10¹⁴/cm² (Suarez-Segovia et al., IEEE Electron Device Letters), and +0.12 V for 0.56 nm of its oxide (Zheng et al., IEEE Transactions on Electron Devices, 2022). No measured shift was compared for Lu.", "limits": "There is no silicon channel, gate metal or fixed charge, and the layer was put at the interface by hand. The potentials have no explicit long-range electrostatics. PET-MAD's energies favour large dipoles more than r²SCAN's do, so it probably exaggerates differences between layers. The slab's free faces can set its gap. The melt's height is fixed by an assumed volume for each oxide, which the added thickness mostly repeats.", "note": "This is one small glass. Its step scatters from glass to glass by 0.6 to 1.2 V, depending on the layer, so only the mean of many is a prediction. A state's shares are as the DFT code divides it among the atoms, and another division would give other shares.", "zero_of_the_shifts": "The blank only adds HfO₂ to HfO₂, which should shift nothing, yet its vacuum step lies 0.26 ± 0.05 V from that of the stack with no layer, for an unknown cause. So the zero of these shifts is unsure by about that much, and those from the blank were mostly more negative than the measured ones. This layer's mean shift is negative from the blank and positive from the stack with no layer, so the calculation doesn't show which way it moves a threshold.", "threshold_shift_of_all_cells_V": {"mean": -0.041, "standard_error": 0.077, "cells": 127, "mean_from_the_stack_with_no_layer": 0.223}, "r2SCAN": {"vacuum_step_hafnia_less_silica_eV": -2.101, "slab_gap_eV": 3.591, "highest_filled_state_shares": {"Si": 0.04, "O": 0.92, "Hf": 0.0, "Lu": 0.03, "Al": 0.0}, "lowest_empty_state_shares": {"Si": 0.0, "O": 0.39, "Hf": 0.61, "Lu": 0.0, "Al": 0.0}, "threshold_shift_V": 0.126, "largest_force_left_eV_per_angstrom": 0.089, "dopants": {"Al": {"effective_coordination_number": 4.02, "oxygen_bond_angstrom": 1.78, "share_of_its_oxygens_on_Si": 0.33, "share_of_its_oxygens_on_Hf": 0.56}, "Lu": {"effective_coordination_number": 5.26, "oxygen_bond_angstrom": 2.213, "share_of_its_oxygens_on_Si": 0.45, "share_of_its_oxygens_on_Hf": 0.36}}, "Si_O_Si_bridges": 43, "oxygens_on_one_Si": 10, "O_O_bonds": 0}, "structure_from_the_learned_potentials": {"cell_angstrom": [10.5, 10.5, 29.0], "elements": "Si Si O O O Si O Si Si O O Si O O Si O O O O O O Si O O Si Si Si Si O O O Si O O O O Si O Si O O O O O Si O O O Si O O Si O Si O O Si O O O Si O Si O O O O O Si O Si O O O O Hf O Hf O Hf O O Hf O Hf Hf O O Hf O O O Hf O Hf O Hf O O O Hf O Hf O Hf Hf O Hf O O O O O O O O O O O O Hf O O O O Hf Hf O O Hf O O O Hf Hf Hf O Hf O O Hf O O O O Lu Al O O O O O O O O Lu Al O Al Al O O Al Al", "tags": "01101100010001111011011010111101100111011111110010010011101000001100010021211111222212222112121221111122111221211121212122121212122221222111221111111111111111111111", "positions_angstrom": [[5.265, 9.789, 6.356], [7.536, 5.742, 9.389], [9.831, 5.077, 13.423], [4.364, 3.748, 6.761], [8.538, 5.086, 10.487], [10.041, 3.642, 12.817], [2.082, 4.79, 7.412], [4.171, 7.804, 8.37], [0.012, 1.104, 7.083], [3.581, 9.752, 12.074], [4.382, 6.175, 8.089], [0.307, 8.926, 6.092], [2.952, 1.602, 7.566], [9.945, 0.116, 13.909], [9.684, 7.696, 11.302], [8.703, 2.744, 12.661], [5.943, 6.192, 12.93], [5.263, 8.869, 7.734], [9.338, 0.562, 11.351], [0.044, 8.783, 12.111], [6.665, 4.502, 8.882], [4.225, 8.405, 11.488], [1.811, 2.934, 9.288], [0.81, 10.486, 6.195], [7.756, 8.244, 15.436], [8.231, 9.89, 6.328], [4.318, 6.031, 13.204], [6.728, 7.181, 11.847], [3.577, 1.956, 12.02], [1.334, 0.587, 12.162], [0.596, 0.721, 8.581], [8.071, 1.554, 11.668], [8.374, 1.884, 15.67], [3.448, 6.298, 5.72], [4.139, 8.991, 5.43], [8.306, 7.392, 12.142], [2.832, 0.594, 11.606], [7.575, 2.219, 10.233], [2.056, 1.378, 8.899], [3.585, 7.117, 12.271], [9.238, 8.334, 9.892], [3.955, 4.431, 12.909], [6.582, 6.682, 10.293], [5.498, 2.622, 13.709], [10.146, 4.957, 10.408], [6.963, 0.851, 12.542], [1.498, 8.148, 5.3], [10.365, 4.466, 8.888], [10.391, 10.378, 12.384], [6.758, 9.815, 5.67], [2.825, 8.132, 7.511], [6.322, 3.126, 9.719], [8.307, 6.558, 8.181], [2.994, 7.885, 5.904], [3.959, 8.146, 9.918], [2.83, 0.518, 9.987], [4.72, 3.038, 12.363], [8.932, 0.849, 6.72], [0.142, 6.428, 10.904], [9.318, 9.075, 5.402], [3.603, 5.219, 6.981], [0.397, 2.699, 6.973], [4.455, 2.186, 7.368], [5.073, 0.924, 6.531], [5.529, 3.525, 11.074], [0.237, 3.808, 11.372], [5.297, 2.321, 8.767], [10.45, 8.149, 7.51], [1.056, 3.74, 8.081], [5.803, 8.508, 11.827], [9.045, 8.014, 8.339], [8.076, 9.159, 7.762], [2.064, 5.76, 23.64], [9.04, 8.792, 16.247], [9.06, 5.76, 23.636], [9.161, 8.945, 18.172], [2.832, 6.707, 17.46], [1.938, 8.33, 18.437], [2.161, 7.033, 19.907], [7.124, 0.798, 19.541], [9.053, 2.95, 23.696], [2.058, 0.509, 23.646], [0.311, 1.801, 23.274], [0.314, 0.548, 21.69], [9.268, 3.122, 17.251], [9.066, 9.639, 22.176], [9.064, 0.511, 23.648], [0.31, 3.274, 21.888], [3.812, 7.049, 23.272], [0.376, 2.127, 16.219], [7.414, 5.021, 17.999], [5.561, 8.199, 23.699], [7.186, 6.063, 19.65], [5.557, 0.509, 23.632], [3.776, 5.814, 19.386], [7.319, 0.542, 21.69], [2.062, 4.387, 22.168], [9.034, 5.014, 20.084], [2.027, 4.515, 19.98], [2.169, 1.866, 19.965], [5.862, 3.515, 18.016], [5.358, 1.859, 19.305], [9.057, 4.385, 22.17], [7.298, 5.796, 21.69], [0.336, 5.731, 19.527], [3.747, 0.555, 19.521], [2.327, 4.161, 15.891], [5.554, 4.389, 22.172], [2.064, 2.952, 23.697], [5.59, 9.89, 19.942], [2.062, 8.202, 23.698], [10.438, 2.243, 18.733], [2.063, 9.773, 20.079], [3.704, 9.354, 18.244], [7.316, 8.52, 21.887], [7.687, 2.437, 18.404], [5.557, 5.757, 23.65], [6.689, 7.548, 16.578], [3.8, 0.54, 21.685], [0.02, 7.391, 18.467], [5.562, 9.631, 22.169], [5.554, 2.95, 23.697], [8.942, 4.72, 16.052], [3.813, 8.516, 21.879], [5.097, 10.148, 16.247], [3.806, 1.8, 23.266], [1.962, 3.158, 18.382], [3.809, 3.264, 21.871], [5.321, 7.073, 18.989], [7.311, 7.049, 23.274], [0.314, 8.52, 21.877], [0.316, 5.797, 21.685], [7.304, 3.27, 21.877], [0.496, 0.635, 19.646], [0.314, 7.053, 23.268], [2.063, 9.638, 22.17], [3.816, 5.793, 21.688], [5.652, 8.86, 17.838], [3.104, 1.77, 15.036], [3.012, 1.405, 17.738], [7.307, 1.803, 23.268], [9.067, 8.199, 23.7], [7.952, 7.764, 19.189], [5.931, 4.712, 16.169], [0.804, 6.526, 15.408], [6.662, 0.861, 14.64], [9.856, 1.53, 14.838], [7.3, 10.081, 17.972], [0.52, 9.867, 18.059], [7.11, 9.305, 14.496], [9.075, 10.296, 19.925], [3.835, 4.145, 18.156], [5.326, 2.263, 16.479], [5.579, 4.662, 19.984], [8.209, 6.737, 14.937], [4.42, 3.773, 15.153], [4.032, 1.033, 16.351], [0.453, 2.718, 13.844], [7.354, 5.703, 16.287], [2.353, 5.986, 15.875], [0.408, 4.486, 17.942], [3.795, 6.084, 14.743], [1.663, 2.72, 15.16], [9.799, 5.866, 14.948]]}, "structure_after_r2SCAN": {"cell_angstrom": [10.5, 10.5, 29.0], "elements": "Si Si O O O Si O Si Si O O Si O O Si O O O O O O Si O O Si Si Si Si O O O Si O O O O Si O Si O O O O O Si O O O Si O O Si O Si O O Si O O O Si O Si O O O O O Si O Si O O O O Hf O Hf O Hf O O Hf O Hf Hf O O Hf O O O Hf O Hf O Hf O O O Hf O Hf O Hf Hf O Hf O O O O O O O O O O O O Hf O O O O Hf Hf O O Hf O O O Hf Hf Hf O Hf O O Hf O O O O Lu Al O O O O O O O O Lu Al O Al Al O O Al Al", "tags": "01101100010001111011011010111101100111011111110010010011101000001100010021211111222212222112121221111122111221211121212122121212122221222111221111111111111111111111", "positions_angstrom": [[5.265, 9.789, 6.356], [7.54, 5.741, 9.39], [9.822, 5.168, 13.499], [4.364, 3.748, 6.761], [8.556, 5.108, 10.488], [10.074, 3.752, 12.859], [2.082, 4.79, 7.412], [4.171, 7.804, 8.37], [0.012, 1.104, 7.083], [3.619, 9.813, 12.084], [4.382, 6.175, 8.089], [0.307, 8.926, 6.092], [2.952, 1.602, 7.566], [9.97, 0.232, 13.958], [9.68, 7.757, 11.306], [8.747, 2.842, 12.676], [5.941, 6.269, 12.951], [5.263, 8.869, 7.734], [9.367, 0.652, 11.387], [0.011, 8.853, 12.142], [6.665, 4.502, 8.882], [4.243, 8.466, 11.475], [1.807, 2.934, 9.289], [0.81, 10.486, 6.195], [7.79, 8.387, 15.544], [8.231, 9.89, 6.328], [4.318, 6.126, 13.23], [6.733, 7.218, 11.836], [3.587, 2.008, 12.08], [1.36, 0.626, 12.212], [0.596, 0.721, 8.581], [8.106, 1.642, 11.705], [8.413, 2.02, 15.726], [3.448, 6.298, 5.72], [4.139, 8.991, 5.43], [8.307, 7.424, 12.146], [2.848, 0.65, 11.634], [7.56, 2.265, 10.274], [2.056, 1.378, 8.899], [3.594, 7.198, 12.284], [9.226, 8.368, 9.89], [3.948, 4.527, 12.942], [6.582, 6.678, 10.299], [5.502, 2.746, 13.751], [10.165, 5.009, 10.401], [7.015, 0.949, 12.611], [1.498, 8.148, 5.3], [10.365, 4.466, 8.888], [10.401, 10.452, 12.428], [6.758, 9.815, 5.67], [2.825, 8.132, 7.511], [6.3, 3.143, 9.732], [8.307, 6.558, 8.181], [2.994, 7.885, 5.904], [3.946, 8.176, 9.914], [2.835, 0.566, 10.019], [4.702, 3.124, 12.399], [8.932, 0.849, 6.72], [0.143, 6.491, 10.895], [9.318, 9.075, 5.402], [3.603, 5.219, 6.981], [0.397, 2.699, 6.973], [4.455, 2.186, 7.368], [5.073, 0.924, 6.531], [5.494, 3.567, 11.081], [0.285, 3.922, 11.421], [5.297, 2.321, 8.767], [10.45, 8.149, 7.51], [1.056, 3.74, 8.081], [5.828, 8.56, 11.788], [9.045, 8.014, 8.339], [8.076, 9.159, 7.762], [2.088, 5.99, 23.77], [9.058, 8.945, 16.375], [9.084, 5.99, 23.766], [9.183, 9.116, 18.298], [2.839, 6.89, 17.527], [1.964, 8.506, 18.546], [2.203, 7.218, 20.008], [7.15, 0.973, 19.654], [9.077, 3.18, 23.826], [2.082, 0.739, 23.776], [0.335, 2.031, 23.404], [0.339, 0.778, 21.82], [9.305, 3.251, 17.322], [9.09, 9.869, 22.306], [9.088, 0.741, 23.778], [0.334, 3.504, 22.018], [3.836, 7.28, 23.402], [0.397, 2.262, 16.278], [7.439, 5.196, 18.116], [5.585, 8.429, 23.829], [7.213, 6.24, 19.765], [5.581, 0.739, 23.762], [3.811, 6.002, 19.496], [7.343, 0.772, 21.82], [2.086, 4.617, 22.299], [9.061, 5.202, 20.215], [2.057, 4.709, 20.108], [2.196, 2.058, 20.088], [5.89, 3.679, 18.116], [5.388, 2.043, 19.411], [9.081, 4.615, 22.3], [7.322, 6.026, 21.82], [0.361, 5.903, 19.641], [3.78, 0.737, 19.644], [2.36, 4.314, 15.977], [5.579, 4.619, 22.303], [2.088, 3.182, 23.827], [5.614, 10.095, 20.087], [2.086, 8.432, 23.828], [10.48, 2.398, 18.801], [2.083, 9.969, 20.208], [3.733, 9.52, 18.398], [7.34, 8.75, 22.017], [7.718, 2.592, 18.489], [5.581, 5.987, 23.781], [6.72, 7.705, 16.687], [3.824, 0.77, 21.815], [0.038, 7.574, 18.613], [5.586, 9.861, 22.299], [5.578, 3.18, 23.827], [8.992, 4.876, 16.164], [3.837, 8.746, 22.009], [5.103, 10.301, 16.378], [3.831, 2.03, 23.396], [2.011, 3.346, 18.516], [3.833, 3.494, 22.001], [5.349, 7.245, 19.091], [7.335, 7.279, 23.404], [0.339, 8.75, 22.007], [0.34, 6.027, 21.815], [7.328, 3.5, 22.008], [0.524, 0.821, 19.767], [0.338, 7.283, 23.398], [2.087, 9.868, 22.301], [3.84, 6.023, 21.818], [5.676, 9.03, 17.934], [3.13, 1.925, 15.146], [3.047, 1.578, 17.864], [7.331, 2.033, 23.398], [9.091, 8.43, 23.83], [7.966, 7.951, 19.325], [5.991, 4.846, 16.255], [0.829, 6.659, 15.45], [6.68, 1.001, 14.687], [9.894, 1.651, 14.886], [7.316, 10.25, 18.095], [0.542, 10.043, 18.19], [7.138, 9.441, 14.6], [9.097, 10.49, 20.051], [3.866, 4.333, 18.274], [5.342, 2.425, 16.59], [5.603, 4.858, 20.116], [8.248, 6.886, 15.042], [4.467, 3.922, 15.215], [4.049, 1.197, 16.463], [0.491, 2.847, 13.906], [7.4, 5.854, 16.395], [2.375, 6.138, 15.943], [0.446, 4.656, 18.063], [3.813, 6.202, 14.781], [1.69, 2.874, 15.245], [9.825, 5.988, 15.006]]}, "run_times": ["melt and quench of 2 cells with the learned potential PET-MAD, 64 runs (164 atoms): 2,126 to 6,002 s each on 4 vCPUs (AMD EPYC, Intel Xeon).", "r²SCAN relaxation, 128 runs (164 atoms): 113 to 1,000 s each on 16 vCPUs (AMD EPYC, Intel Xeon).", "HSE06 single point, 4 runs (164 atoms): 379 to 558 s each on 16 vCPUs (AMD EPYC)."]}